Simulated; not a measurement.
{"formula": "ZnSiO3", "space_group": "C2/c", "property": "surface energy and band edges", "of": {"face": "(1 1 0)", "termination": "O, with Zn at 0.47 Å beneath it as cut"}, "method": {"name": "r²SCAN on a slab, with HSE06 for the band edges that are marked so", "program": "dft", "known_error": "In our tests on ten faces, ionisation energies were on average 0.4 eV off in HSE06 and 0.8 in r²SCAN, and up to 1.1 and 1.7 too low (MgO), and seven faces' affinities 0.3 and 0.4 eV off on average, and up to 0.9 and 1.2; the surface energy is untested."}, "notes": ["The band edges are the crystal's own, and leave out the face's states in the gap.", "The cut breaks 17.5 Zn–O (2.00 to 2.35 Å) bonds per nm², for the two new faces together.", "The slab is bare and stoichiometric. A learned potential (PET-OMat) chose its cut and starting positions, from which r²SCAN relaxed it, with its middle held. A reconstruction may have been missed.", "The remaining notes are on the crystal's structure and ground state.", "The measured crystal that matches it was made under high pressure, and may be only metastable at normal pressure.", "The gap in r²SCAN is typically 20 to 30% too narrow, by our tests."], "caution": "Some of these results are doubtful; see the notes after them.", "values": {"surface_energy_J_per_m2": 0.95, "ionisation_energy_eV": 8.31, "electron_affinity_eV": 4.1, "ionisation_energy_hse06_eV": 9.23, "electron_affinity_hse06_eV": 3.69, "gap_at_face_eV": 3.49, "filled_surface_states_above_valence_top_eV": 0.72, "tensile_surface_stress_averaged_over_directions_N_per_m": 1.8, "outer_atoms_move_out_from_slab_middle_A": {"O": 0.05}}, "structure": {"cell": {"a": 9.8, "b": 9.204, "c": 5.294, "beta": 111.73}, "sites": [["Zn", "4e", 0, 0.109, 0.25], ["Zn", "4e", 0, 0.7661, 0.25], ["Si", "8f", 0.1976, 0.4154, 0.2334], ["O", "8f", 0.1207, 0.2606, 0.1253], ["O", "8f", 0.1231, 0.0865, 0.644], ["O", "8f", 0.1448, 0.4735, 0.4737]], "relaxed_in": "r²SCAN", "starting_structure": "a calculated one from the Materials Project", "slab": {"atoms": 60, "thickness_A": 19.4, "surface_cell": {"a": 5.29, "b": 6.72, "gamma": 74.3}}}, "ground_state": {"method": "r²SCAN", "program": "dft", "energy_above_hull_meV_per_atom": 28, "magnetic_order": "none"}, "notes_on_the_results": {"notes": ["The surface stress isn't converged with thickness: a thinner slab gives 1.5 N/m.", "Another cut of this face gives 1.15 J/m².", "The remaining notes are on the crystal's structure and ground state.", "The crystal's relaxation began in space group P2_1/c with 40 atoms in the primitive cell, and ended within 0.03 Å of the higher symmetry of space group C2/c."]}, "run_times": {"this_property": ["The learned potential PET-OMat, first guess at the structure, which DFT may not use (20 atoms): 13 s on 4 vCPUs (Intel Xeon).", "The learned potential PET-OMat, screening and relaxations of candidate slabs, 3 runs (at most 128 atoms): from 2.5 min (1 face) to 11 min (13 faces) on 16 vCPUs, summing to 17 min.", "r²SCAN relaxation in a fixed cell, 8 runs (cell with vacuum): from 19 s (40 atoms, 12 k-points, 6 steps) to 44 s (100 atoms, 8 k-points, 6 steps) on 16 vCPUs (AMD EPYC), summing to 4.1 min.", "r²SCAN single point, 11 runs (cell with vacuum): from 9 s (40 atoms, 12 k-points) to 41 s (100 atoms, 12 k-points) on 16 vCPUs (AMD EPYC), summing to 4.0 min.", "r²SCAN single point, 5 runs: from 12 s (20 atoms, 48 k-points) to 23 s (40 atoms, 6 k-points, cell with vacuum) on 4 vCPUs, summing to 91 s.", "r²SCAN single point with band energies, 4 runs (12 k-points, cell with vacuum): from 34 s (60 atoms, bands at 29 k-points) to 92 s (100 atoms, bands at 18 k-points) on 16 vCPUs (AMD EPYC), summing to 4.1 min.", "r²SCAN single point with band energies, 2 runs (20 atoms, bands at 1 k-point): 10 s (24 k-points) and 11 s (36 k-points) on 4 vCPUs (Intel Xeon).", "HSE06 single point with band energies (20 atoms, 24 k-points, bands at 1 k-point): 16 s on 16 vCPUs (AMD EPYC).", "HSE06 single point, 4 runs (6 k-points, cell with vacuum): from 36 s (40 atoms) to 72 s (60 atoms) on 16 vCPUs (AMD EPYC), summing to 3.6 min.", "Together these used 8.9 vCPU-hours.", "These runs were for 4 cuts of its faces together."]}}